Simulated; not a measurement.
{"formula": "HfS2", "space_group": "P6_3/mmc", "property": "infrared spectrum", "method": {"name": "r²SCAN+rVV10, from the harmonic vibrations at Γ and the Born charges, with the response to a field in r²SCAN", "program": "dft", "known_error": "In our tests of r²SCAN on 200 measured infrared and Raman lines of 41 crystals, half of the frequencies were within 1.6% and nine in ten within 7%, soft ones worst, but no intensity was compared with a measurement."}, "notes": ["The lines are at their harmonic, transverse frequencies, and a negative one is imaginary. Stability away from Γ wasn't calculated. Intensities are areas, averaged over directions and for a mole of the formula as it's written. A relative one has the largest as 100, and is null where symmetry forbids the line. Brackets give the direction of the field that is absorbed. Only the main shares of the kinetic energy are given. A line with no motion named may still stretch bonds.", "The values leave out spin–orbit coupling.", "The remaining notes are on the crystal's structure and ground state.", "The gap in r²SCAN+rVV10 is typically 20 to 30% too narrow, by our tests."], "caution": "Some of these results are doubtful; see the notes after them.", "structure": {"cell": {"a": 3.63, "c": 12.9}, "sites": [["Hf", "2a", 0, 0, 0], ["S", "4f", "1/3", "2/3", 0.1114]], "relaxed_in": "r²SCAN+rVV10", "starting_structure": "a calculated one from the Alexandria database"}, "values": {"infrared_active_lines": 2, "strongest_line_cm-1": 158, "its_intensity_km_per_mol": 1744, "total_intensity_km_per_mol": 1800, "highest_polar_longitudinal_frequency_cm-1": 329, "lines": [{"frequency_cm-1": -15, "symmetry": "E2u", "relative_intensity": null, "raman_active": false, "kinetic_energy": "Hf 72%, S 28%"}, {"frequency_cm-1": 37, "symmetry": "B2u", "relative_intensity": null, "raman_active": false, "kinetic_energy": "Hf 75%, S 25%"}, {"frequency_cm-1": 154, "symmetry": "E2u", "relative_intensity": null, "raman_active": false, "kinetic_energy": "S 72%, Hf 28%", "motion": "stretches Hf–S"}, {"frequency_cm-1": 158, "symmetry": "E1u (⊥ c)", "relative_intensity": 100, "raman_active": false, "kinetic_energy": "S 74%, Hf 26%", "motion": "stretches Hf–S"}, {"frequency_cm-1": 262, "symmetry": "E1g", "relative_intensity": null, "raman_active": true, "kinetic_energy": "S 100%"}, {"frequency_cm-1": 263, "symmetry": "E2g", "relative_intensity": null, "raman_active": true, "kinetic_energy": "S 100%"}, {"frequency_cm-1": 313, "symmetry": "A2u (∥ c)", "relative_intensity": 3, "raman_active": false, "kinetic_energy": "S 74%, Hf 26%", "motion": "stretches Hf–S"}, {"frequency_cm-1": 327, "symmetry": "B1g", "relative_intensity": null, "raman_active": false, "kinetic_energy": "S 100%"}, {"frequency_cm-1": 334, "symmetry": "A1g", "relative_intensity": null, "raman_active": true, "kinetic_energy": "S 100%"}, {"frequency_cm-1": 335, "symmetry": "B2u", "relative_intensity": null, "raman_active": false, "kinetic_energy": "S 75%, Hf 25%", "motion": "stretches Hf–S"}]}, "ground_state": {"method": "r²SCAN+rVV10", "program": "dft", "energy_above_hull_meV_per_atom": 26, "magnetic_order": "none"}, "notes_on_the_results": {"notes": ["By symmetry, the optical modes are A1g + E1g + E2g, seen in Raman spectra alone; A2u + E1u, seen in infrared spectra alone; and B1g + 2B2u + 2E2u, seen in neither.", "The Born charges, as means over directions and each element's atoms, are 4.88 for Hf and −2.44 for S.", "The lowest vibration at Γ, at 15i cm⁻¹, is too near zero to tell whether the crystal would distort.", "The remaining notes are on the crystal's structure and ground state.", "The crystal lies 26 meV per atom above another structure of this formula, in space group P-3m1."]}, "run_times": {"this_property": ["r²SCAN+rVV10 finite-difference Γ-point phonons with their ground state (6 atoms, 192 k-points): 14 s on 16 vCPUs (AMD EPYC).", "r²SCAN DFPT permittivity and Born charges with their ground state (6 atoms, 192 k-points, 576-point k-mesh for the density and further k-points of its own for the field's response): 57 s on 4 vCPUs (AMD EPYC).", "Together these used 7.5 vCPU-minutes."]}}